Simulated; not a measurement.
{"step": "AlCl* + H* → Al* + HCl*", "face": "η₂-CuAl(001)", "about": "Part of a network of reactions for the thermal atomic layer deposition of CuAl on itself. The slab was cut from the crystal at rev-vdW-DF2's lattice (a = 12.064, b = 4.085, c = 6.914 Å), and is 11.3 Å thick, with its lowest 70% of atoms held and Al and Cu outermost. That cell is monoclinic, with β = 124.9°. In rev-vdW-DF2 it had the lowest surface energy of 43 endings of 6 low-index faces that aren't polar, each in its smallest cell, at chemical potentials midway between those of the film's equilibria with its two neighbouring solids. In rev-vdW-DF2's tests of this slab with Cl, CO and an adatom, a finer k-mesh than the energies' moved an energy of adsorption by up to 0.02 eV (1.6%), a wider cell (where the site was the same) by 0.01 eV (1.1%), and more held layers by 0.05 eV (3.6%), where the percentages are of those energies' mean size. The film is taken to be this form of the crystal, though it may grow in another, or be amorphous.", "method": "Plane-wave PAW DFT in our DFT code. rev-vdW-DF2 made the structures and vibrations, from starts that learned potentials proposed, and r²SCAN+rVV10, optB88-vdW and RPBE are single points on those structures. optB88-vdW is close kin to rev-vdW-DF2, so their agreement shows little, and RPBE has no dispersion, so it binds large fragments too weakly. A star marks what is adsorbed. Each fragment is alone in its cell on a clean face, where a film that grows is crowded and rough. Energies are electronic, with no zero-point energy unless they say so. The slab is Al60Cu55, with its lowest 80 atoms held, in a cell of 1.23 nm² by 27.5 Å, with a dipole correction. Its k-mesh is 2×2 shifted for structures and 3×3 shifted for energies, which are extrapolated from a Gaussian smearing of 0.2 eV. Each energy had a search for lower electronic states. rev-vdW-DF2's also tested for a magnet, and the other methods have spin only where it found one. Wavenumbers are with the slab held still, so by the reduced mass the stretch of a bond to one of its atoms is too low, by up to about half where that atom is much the lighter. Reactants and products are each at their lowest found, and apart, from runs that aren't among those timed here. Atoms count as bonded within 1.22 times the sum of their covalent radii plus 0.1 Å, and hollows of different stacking aren't told apart.", "search": "The learned potential PET-MAD began 18 scans and 40 guesses with the bonds half made, and refined the lowest, which it also tried at 24 other places. Another learned potential climbed from 32 copies of the lowest tops. DFT tried 4 of the lowest paths, and a lower one may exist. Moves between sites and conformers are taken to be faster than the step. One calculator jumped between all these structures, which is the likely cause of any warning on its trajectory's energy.", "known_errors": ["Against 15 barriers of small molecules on Ru, Rh, Ir and NiAl, derived from measurements (three are those of functionals that match molecular beams, one of them RPBE), the mean absolute error was 0.41 eV (46% of the mean size) in rev-vdW-DF2, 0.50 (55%) in r²SCAN+rVV10, 0.35 (39%) in optB88-vdW and 0.16 (18%) in RPBE. On average rev-vdW-DF2 put the 7 from the gas 0.56 eV (77%) too low, the 5 splittings on the surface 0.29 eV (31%) too low and the 3 recombinations 0.28 eV (22%) too high. In rev-vdW-DF2, 29 differences between them of over 0.2 eV (0.87 on average) were 58% off, and 86% had the right sign. So rev-vdW-DF2 missed our pass mark (0.2 eV and 25%, with differences under 50% off and 85% right in sign). RPBE met it. Trends between faces are barely tested. No measured case had a halogen, a precursor or a large ligand, or was on Mo or a silicide.", "In all 26 whole reactions that were checked against tabulated enthalpies (of metal halides, carbonyls and RuO₄), all four methods put the way from the gaseous precursor to the film too far uphill, by a mean 1.6 to 1.9 eV a molecule (47% to 57% of the mean size). Their spread doesn't show this error, and how it's shared among the steps is unknown.", "A random 162 steps were searched again on PET-MAD alone, about three times as hard and from another seed. In rev-vdW-DF2 its top was over 0.1 eV lower (about 14% of a typical barrier) in 24, and that much higher in 11. Only 10 of the lower ones were converged saddles that lead to the products, and those were at most 0.5 eV lower.", "As a test of the program alone, VASP made r²SCAN+rVV10 single points on the same structures for 1099 steps of smaller fragments without spin. Its barriers differed from our DFT code's by a mean 0.004 eV (0.6% of their mean size), and by at most 0.03."], "outcome": "The top is a saddle that was converged on DFT's forces, with a negative curvature along its mode. DFT relaxations from its two sides gave the structures before and after it. Those could stop at 0.05 eV/Å, so either may be a shelf and no true minimum.", "top_above_the_reactants_eV": {"rev-vdW-DF2": 1.8, "r²SCAN+rVV10": 1.86, "optB88-vdW": 1.92, "RPBE": 1.57, "range": "0.35 eV, 20% of their mean size (0.12 eV without RPBE)"}, "reaction_energy_eV": {"rev-vdW-DF2": 1.55, "r²SCAN+rVV10": 1.62, "optB88-vdW": 1.66, "RPBE": 1.46, "range": "0.20 eV, 13% of their mean size (0.11 eV without RPBE)", "signs": "agree"}, "rates": {"about": "By transition-state theory, at kT/h over the highest in free energy of the top and the two sides, with no tunnelling, diffusion or count of equivalent paths. Where two fragments meet, a constant is per site, and is to be multiplied by both coverages. The adsorbate's atoms vibrate harmonically on a rigid slab, with imaginary modes and those under 50 cm⁻¹ raised to that, which understates the entropy of what is loosely bound.", "°C": [200, 300, 400], "forward": {"rev-vdW-DF2_zero_point_change_to_the_top_eV": -0.05, "rev-vdW-DF2_prefactor_over_the_top_at_300_°C_per_s": "1.5e+13", "log10_rate_constant_per_s": {"rev-vdW-DF2": [-5.5, -2.2, 0.1], "r²SCAN+rVV10": [-6.2, -2.7, -0.4], "optB88-vdW": [-6.8, -3.3, -0.8], "RPBE": [-3.1, -0.2, 1.8], "range": [3.7, 3.1, 2.6], "range_without_RPBE": [1.3, 1.1, 0.9]}}, "backward": {"rev-vdW-DF2_zero_point_change_to_the_top_eV": -0.04, "rev-vdW-DF2_prefactor_over_the_top_at_300_°C_per_s": "2.6e+12", "log10_rate_constant_per_s": {"rev-vdW-DF2": [10.2, 10.6, 10.8], "r²SCAN+rVV10": [10.3, 10.7, 10.9], "optB88-vdW": [10.0, 10.5, 10.8], "RPBE": [11.6, 11.8, 11.9], "range": [1.6, 1.3, 1.1], "range_without_RPBE": [0.3, 0.2, 0.1]}}}, "in_rev-vdW-DF2": {"apart": {"AlCl*": "Al to 3 Al and 2 Cu; Cl to 1 Al", "H*": "H to 1 Al", "Al*": "Al to 3 Al and 2 Cu", "HCl*": "Cl to 1 Al"}, "along_the_path": {"before": {"eV_against_the_top_on_the_structures_mesh": -1.83, "parting_Al1–Cl2_Å": 2.14, "forming_Cl2–H3_Å": 3.03, "bonded": "Al to 3 Al and 1 Cu; H to 1 Al"}, "top": {"eV_against_the_top_on_the_structures_mesh": 0.0, "parting_Al1–Cl2_Å": 2.76, "forming_Cl2–H3_Å": 1.43, "bonded": "Al to 3 Al and 2 Cu"}, "after": {"eV_against_the_top_on_the_structures_mesh": -0.22, "parting_Al1–Cl2_Å": 4.44, "forming_Cl2–H3_Å": 1.33, "bonded": "Al to 3 Al and 2 Cu"}}, "at_the_top": {"bonds_to_the_slab_Å": {"Al1–Al(s)": [2.6, 2.61, 2.63], "Al1–Cu(s)": [2.73, 2.85]}, "own_bonds_Å": {"Al1–Cl2": 2.76, "Cl2–H3": 1.43}, "bader_charge_e": 0.03, "bader_charges_e": {"Al1": 0.34, "Cl2": -0.43, "H3": 0.12}, "work_function_eV": {"clean": 4.09, "with_it": 4.48}, "d_band_centre_of_the_bonded_atoms_when_clean_eV": -3.59, "largest_move_of_a_slab_atom_Å": 0.42, "wavenumbers_cm-1": "199i 24 49 176 201 220 401 454 1341", "structure_Å": "Al1 0.00 0.00 1.50; Cl2 0.55 -1.41 3.81; H3 1.04 -1.59 2.48; Cu(s) -0.04 -0.12 -1.34; Al(s) 1.17 1.92 0.20; Cu(s) -1.13 -1.94 -0.04; Al(s) -2.21 0.32 0.15; Al(s) 1.41 -1.78 0.17"}}, "run_times": ["a search for a fragment's poses with the learned potential PET-MAD (117 atoms): 329 s on 16 vCPUs (Intel Xeon).", "a search for a step's saddles with the learned potential PET-MAD (118 atoms): 1,731 s on 16 vCPUs (Intel Xeon).", "rev-vdW-DF2 search for a saddle and its ends in our DFT code, with the learned potential PET-MAD choosing the steps, 2 runs (118 atoms): 1,740 to 2,009 s each on 16 vCPUs (Intel Xeon).", "rev-vdW-DF2 relaxation of a slab in our DFT code (115 atoms): 109 s on 16 vCPUs (Intel Xeon).", "rev-vdW-DF2 single point on a slab in our DFT code, with a search for lower electronic states, 3 runs (115 to 118 atoms): 61 to 696 s each on 16 vCPUs (Intel Xeon).", "r²SCAN+rVV10 single point on a slab in our DFT code, with a search for lower electronic states, 2 runs (115 to 118 atoms): 171 to 358 s each on 16 vCPUs (AMD EPYC).", "optB88-vdW single point on a slab in our DFT code, with a search for lower electronic states, 2 runs (115 to 118 atoms): 70 to 266 s each on 16 vCPUs (AMD EPYC, Intel Xeon).", "RPBE single point on a slab in our DFT code, with a search for lower electronic states, 2 runs (115 to 118 atoms): 43 to 58 s each on 16 vCPUs (AMD EPYC).", "searches for saddles and their ends with a learned potential, and not DFT (118 atoms): 23 s on one shared H100.", "rev-vdW-DF2 force constants of an adsorbate by finite differences in our DFT code (118 atoms): 379 s on 16 vCPUs (AMD EPYC)."]}